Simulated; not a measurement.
{"material": "amorphous SiO₂/largely crystalline HfO₂ with an oxide layer of 75% Te and 25% Sr", "family": "dipole layers between amorphous silica and largely crystalline hafnia", "design": {"dopant": "Sr", "codopant": "Te", "share": 75}, "added_cations_1e14_per_cm2": {"Sr": 1.81, "Te": 5.44}, "method": "Learned potentials made this structure. NEP89 quenched the two films, and PET-MAD relaxed them, and then, with every mass set to 25 u, melted the middle of the stack at 5000 K, held it at 3200 K for 4.5 ps, cooled it to 1400 K in 9 ps and then to 100 K, and relaxed it. r²SCAN at 500 eV (PAW, Γ point, dipole correction) then relaxed it for up to 12 steps, towards 0.12 eV/Å. Atoms tagged 0 stayed where the potentials put them, and those tagged 2 moved as one body. The undoped stacks' and crystalline oxides' values were calculated beforehand in the DFT code, with the same PAW files. A threshold shift is the vacuum step of a blank, which is the same stack with a layer of HfO₂, less this stack's.", "check_against_measurements": "This method missed its check: for six elements, differences between mean shifts were 0.32 V off, where 0.25 was allowed and predicting no change gives 0.44. That supports a large change's direction, and not its size. The other quantities are unchecked. Measured with Sr alone, in other stacks: the most negative of five caps of unknown dose (Kirsch et al., Applied Physics Letters, 2008), whose shifts were 0.25 to 0.6 V in size (Sivasubramani et al., VLSI Symposium 2007). No measured shift was compared for Te.", "limits": "There is no silicon channel, gate metal or fixed charge, and the layer was put at the interface by hand. The potentials have no explicit long-range electrostatics. PET-MAD's energies favour large dipoles more than r²SCAN's do, so it probably exaggerates differences between layers. The slab's free faces can set its gap. The melt's height is fixed by an assumed volume for each oxide, which the added thickness mostly repeats.", "note": "This is one small glass. Its step scatters from glass to glass by 0.6 to 1.2 V, depending on the layer, so only the mean of many is a prediction. A state's shares are as the DFT code divides it among the atoms, and another division would give other shares.", "zero_of_the_shifts": "The blank only adds HfO₂ to HfO₂, which should shift nothing, yet its vacuum step lies 0.26 ± 0.05 V from that of the stack with no layer, for an unknown cause. So the zero of these shifts is unsure by about that much, and those from the blank were mostly more negative than the measured ones.", "threshold_shift_of_all_cells_V": {"mean": -0.873, "standard_error": 0.079, "cells": 127, "mean_from_the_stack_with_no_layer": -0.61}, "left_out_of_the_mean_because": "the gap was under 0.2 eV", "r2SCAN": {"vacuum_step_hafnia_less_silica_eV": -0.175, "slab_gap_eV": 0.012, "highest_filled_state_shares": {"O": 0.94, "Si": 0.0, "Hf": 0.03, "Te": 0.02, "Sr": 0.0}, "lowest_empty_state_shares": {"O": 0.54, "Si": 0.01, "Hf": 0.01, "Te": 0.43, "Sr": 0.0}, "threshold_shift_V": -1.318, "largest_force_left_eV_per_angstrom": 0.096, "dopants": {"Sr": {"effective_coordination_number": 5.86, "oxygen_bond_angstrom": 2.598, "share_of_its_oxygens_on_Si": 0.15, "share_of_its_oxygens_on_Hf": 0.92}, "Te": {"effective_coordination_number": 2.91, "oxygen_bond_angstrom": 1.901, "share_of_its_oxygens_on_Si": 0.33, "share_of_its_oxygens_on_Hf": 0.67}}, "Si_O_Si_bridges": 44, "oxygens_on_one_Si": 8, "O_O_bonds": 0}, "structure_from_the_learned_potentials": {"cell_angstrom": [10.5, 10.5, 30.0], "elements": "O Si Si O O Si Si O O Si O O Si O O O O O Si O O O O O O O O O Si O O Si O O O Si Si O O O Si O O O Si O O Si O O Si Si Si O Si O O O O Si O O Si Si Si O Si Si O O O O Hf Hf O Hf Hf O O O Hf Hf O O O O O O O O O O Hf O O O Hf Hf Hf O O O O O O Hf O Hf O O O O O O O O O Hf Hf Hf O O O Hf O O O Hf O O Hf Hf Hf O O Hf O O Hf O O Hf O Hf O O O Te Te Te Te Sr O O Sr O Te O O Te O O O O O O", "tags": "1000101111101001001100001010101011101111000010000101110001101010001001101211121122121222121222211212211122211212112222212111111212112122221111221111111111111111111111", "positions_angstrom": [[0.096, 2.434, 10.878], [2.773, 7.508, 6.16], [5.548, 6.995, 6.964], [3.584, 1.217, 7.905], [2.425, 1.321, 10.187], [3.217, 6.475, 8.67], [0.119, 6.392, 10.234], [2.479, 0.562, 18.821], [4.374, 10.037, 10.054], [4.759, 9.65, 11.613], [8.304, 2.408, 9.455], [2.497, 7.604, 7.759], [1.022, 1.099, 10.927], [8.548, 8.969, 6.002], [0.393, 4.509, 6.738], [0.122, 10.49, 10.122], [6.854, 7.806, 7.476], [10.115, 5.268, 9.101], [3.856, 1.006, 9.489], [5.385, 6.231, 14.21], [9.142, 8.653, 8.572], [6.147, 5.694, 6.202], [2.276, 0.732, 5.772], [8.913, 0.657, 7.539], [1.225, 5.474, 11.006], [10.33, 0.14, 5.394], [2.967, 1.509, 14.408], [8.212, 4.478, 7.446], [2.496, 0.302, 13.477], [4.796, 1.503, 5.622], [3.74, 10.483, 12.494], [2.027, 4.667, 6.692], [3.211, 6.713, 10.258], [8.647, 9.101, 11.741], [5.009, 2.086, 9.891], [0.05, 9.358, 8.992], [5.084, 3.698, 9.605], [1.261, 0.741, 12.482], [6.264, 10.215, 11.925], [4.79, 8.128, 12.23], [6.69, 4.342, 6.903], [7.545, 0.778, 5.278], [4.416, 7.71, 6.008], [2.776, 3.269, 6.282], [7.739, 10.319, 11.25], [5.593, 3.934, 8.045], [2.401, 5.958, 5.724], [9.656, 5.201, 7.554], [9.346, 6.672, 6.943], [8.419, 1.196, 11.78], [8.824, 0.057, 6.007], [2.864, 5.352, 11.134], [8.736, 7.588, 12.42], [0.621, 7.892, 9.701], [1.202, 10.078, 6.1], [2.55, 5.073, 8.18], [4.798, 6.534, 8.324], [9.422, 6.653, 11.289], [3.675, 4.22, 10.188], [6.364, 1.635, 6.035], [6.257, 4.391, 10.514], [6.475, 1.238, 7.618], [8.983, 2.481, 10.946], [3.366, 1.736, 6.389], [7.773, 1.135, 8.601], [0.888, 9.844, 7.69], [5.857, 7.521, 13.333], [8.456, 7.984, 7.268], [6.737, 3.186, 5.79], [3.26, 5.074, 12.625], [7.483, 10.456, 9.666], [1.851, 8.677, 5.506], [4.508, 4.006, 20.416], [4.525, 2.278, 24.296], [9.899, 6.475, 17.033], [7.983, 5.871, 20.305], [4.329, 1.648, 16.147], [2.774, 1.13, 24.72], [8.114, 9.853, 16.13], [3.486, 10.266, 16.415], [2.772, 10.196, 23.192], [6.277, 10.194, 23.191], [0.488, 1.949, 19.966], [4.524, 3.531, 22.714], [4.954, 1.338, 17.923], [6.277, 8.821, 24.661], [9.775, 8.82, 24.672], [8.036, 8.783, 22.709], [2.906, 0.013, 21.133], [2.772, 6.382, 24.721], [10.482, 9.694, 18.612], [4.525, 0.806, 22.905], [9.772, 4.94, 23.197], [8.024, 6.059, 22.901], [6.276, 1.129, 24.719], [0.267, 1.183, 16.694], [7.888, 9.115, 20.511], [4.524, 7.529, 24.293], [9.119, 0.391, 17.526], [1.016, 8.783, 22.709], [8.027, 3.533, 22.712], [3.325, 7.073, 17.869], [6.328, 4.783, 21.011], [6.314, 10.289, 21.068], [1.024, 0.81, 22.904], [2.771, 4.942, 23.199], [4.523, 6.056, 22.906], [9.083, 4.134, 17.14], [6.82, 7.459, 20.275], [6.276, 3.571, 24.667], [2.755, 4.8, 21.17], [8.026, 0.81, 22.901], [10.177, 4.533, 15.272], [1.895, 8.436, 19.765], [1.023, 3.531, 22.717], [2.77, 8.822, 24.661], [6.274, 6.381, 24.72], [8.026, 2.276, 24.294], [6.274, 4.943, 23.196], [0.993, 4.016, 20.395], [4.525, 8.781, 22.709], [4.54, 4.877, 18.592], [7.485, 4.692, 15.713], [1.061, 10.443, 20.303], [9.71, 4.821, 21.012], [9.329, 7.466, 19.811], [9.692, 10.125, 21.124], [8.026, 7.529, 24.292], [5.979, 0.961, 15.066], [9.77, 3.568, 24.67], [2.651, 4.951, 17.866], [1.473, 2.03, 17.955], [1.021, 7.53, 24.293], [2.639, 3.344, 19.275], [9.771, 6.377, 24.721], [9.775, 10.191, 23.194], [9.774, 1.126, 24.722], [1.022, 6.057, 22.905], [4.396, 0.493, 19.718], [7.155, 7.136, 12.473], [6.126, 8.691, 14.481], [0.366, 7.638, 18.582], [2.774, 3.571, 24.672], [1.023, 2.276, 24.299], [4.917, 3.679, 15.354], [2.052, 5.621, 16.009], [8.563, 3.797, 11.795], [6.721, 4.066, 12.357], [3.666, 7.612, 19.665], [5.734, 5.256, 15.937], [7.265, 10.249, 14.527], [2.202, 3.794, 14.331], [9.338, 7.579, 13.879], [7.921, 10.461, 19.042], [7.673, 2.04, 20.495], [8.478, 2.306, 17.578], [2.869, 8.622, 15.837], [2.048, 9.434, 14.236], [4.633, 9.082, 19.088], [0.27, 6.363, 15.331], [0.385, 3.835, 18.09], [2.778, 2.985, 16.717], [5.222, 2.208, 20.374], [1.178, 8.343, 16.612], [8.046, 4.949, 18.599], [1.361, 5.847, 19.188]]}, "structure_after_r2SCAN": {"cell_angstrom": [10.5, 10.5, 30.0], "elements": "O Si Si O O Si Si O O Si O O Si O O O O O Si O O O O O O O O O Si O O Si O O O Si Si O O O Si O O O Si O O Si O O Si Si Si O Si O O O O Si O O Si Si Si O Si Si O O O O Hf Hf O Hf Hf O O O Hf Hf O O O O O O O O O O Hf O O O Hf Hf Hf O O O O O O Hf O Hf O O O O O O O O O Hf Hf Hf O O O Hf O O O Hf O O Hf Hf Hf O O Hf O O Hf O O Hf O Hf O O O Te Te Te Te Sr O O Sr O Te O O Te O O O O O O", "tags": "1000101111101001001100001010101011101111000010000101110001101010001001101211121122121222121222211212211122211212112222212111111212112122221111221111111111111111111111", "positions_angstrom": [[-0.005, 2.535, 10.773], [2.773, 7.508, 6.16], [5.548, 6.995, 6.964], [3.584, 1.217, 7.905], [2.344, 1.482, 10.101], [3.217, 6.475, 8.67], [0.086, 6.404, 10.244], [2.314, 1.336, 18.674], [4.24, 10.111, 10.072], [4.66, 9.856, 11.638], [8.2, 2.449, 9.447], [2.497, 7.604, 7.759], [0.951, 1.218, 10.843], [8.548, 8.969, 6.002], [0.393, 4.509, 6.738], [0.104, 10.534, 10.086], [6.854, 7.806, 7.476], [10.115, 5.268, 9.101], [3.788, 1.083, 9.492], [5.264, 6.459, 14.14], [9.142, 8.653, 8.572], [6.147, 5.694, 6.202], [2.276, 0.732, 5.772], [8.913, 0.657, 7.539], [1.2, 5.512, 11.046], [10.33, 0.14, 5.394], [2.819, 1.926, 14.314], [8.212, 4.478, 7.446], [2.466, 0.657, 13.418], [4.796, 1.503, 5.622], [3.773, 10.867, 12.486], [2.027, 4.667, 6.692], [3.191, 6.737, 10.251], [8.61, 9.143, 11.719], [4.976, 2.124, 9.901], [0.05, 9.358, 8.992], [5.056, 3.725, 9.594], [1.208, 0.931, 12.399], [6.218, 10.303, 11.863], [4.624, 8.367, 12.301], [6.69, 4.342, 6.903], [7.545, 0.778, 5.278], [4.416, 7.71, 6.008], [2.776, 3.269, 6.282], [7.702, 10.355, 11.222], [5.593, 3.934, 8.045], [2.401, 5.958, 5.724], [9.656, 5.201, 7.554], [9.346, 6.672, 6.943], [8.392, 1.23, 11.741], [8.824, 0.057, 6.007], [2.851, 5.385, 11.13], [8.59, 7.622, 12.337], [0.601, 7.901, 9.728], [1.202, 10.078, 6.1], [2.55, 5.073, 8.18], [4.798, 6.534, 8.324], [9.346, 6.66, 11.276], [3.655, 4.259, 10.173], [6.364, 1.635, 6.035], [6.217, 4.431, 10.527], [6.475, 1.238, 7.618], [8.894, 2.543, 10.924], [3.366, 1.736, 6.389], [7.773, 1.135, 8.601], [0.888, 9.844, 7.69], [5.766, 7.747, 13.302], [8.456, 7.984, 7.268], [6.737, 3.186, 5.79], [3.297, 5.121, 12.603], [7.487, 10.444, 9.636], [1.851, 8.677, 5.506], [4.296, 4.808, 20.286], [4.29, 3.172, 24.12], [9.761, 7.145, 16.815], [7.762, 6.672, 20.09], [4.203, 2.114, 16.061], [2.539, 2.023, 24.544], [8.028, 10.412, 16.057], [3.354, 10.753, 16.398], [2.537, 11.089, 23.017], [6.042, 11.087, 23.015], [0.314, 2.736, 19.827], [4.289, 4.424, 22.538], [4.892, 1.918, 17.824], [6.042, 9.715, 24.485], [9.54, 9.714, 24.496], [7.8, 9.676, 22.534], [2.68, 0.798, 20.981], [2.537, 7.276, 24.546], [10.307, 10.494, 18.415], [4.29, 1.7, 22.73], [9.537, 5.834, 23.021], [7.789, 6.952, 22.726], [6.04, 2.022, 24.543], [0.052, 2.039, 16.513], [7.672, 9.906, 20.35], [4.289, 8.422, 24.117], [8.945, 1.144, 17.372], [0.781, 9.676, 22.534], [7.792, 4.426, 22.537], [3.177, 7.804, 17.827], [6.108, 5.63, 20.844], [6.078, 11.123, 20.882], [0.788, 1.703, 22.728], [2.536, 5.835, 23.024], [4.288, 6.949, 22.731], [8.959, 4.843, 17.01], [6.596, 8.262, 20.134], [6.041, 4.464, 24.492], [2.528, 5.674, 20.997], [7.792, 1.703, 22.725], [10.109, 5.162, 15.129], [1.657, 9.198, 19.626], [0.788, 4.425, 22.541], [2.535, 9.715, 24.485], [6.039, 7.274, 24.544], [7.792, 3.17, 24.119], [6.039, 5.836, 23.02], [0.777, 4.825, 20.246], [4.29, 9.674, 22.534], [4.376, 5.611, 18.451], [7.437, 5.191, 15.526], [0.846, 11.23, 20.137], [9.49, 5.669, 20.834], [9.085, 8.288, 19.593], [9.466, 10.962, 20.951], [7.791, 8.422, 24.116], [5.738, 1.156, 14.951], [9.535, 4.462, 24.495], [2.494, 5.708, 17.742], [1.314, 2.792, 17.816], [0.786, 8.423, 24.118], [2.442, 4.135, 19.152], [9.536, 7.27, 24.546], [9.54, 11.084, 23.019], [9.539, 2.019, 24.546], [0.787, 6.951, 22.73], [4.256, 1.258, 19.635], [6.983, 7.255, 12.34], [6.185, 8.876, 14.441], [0.162, 8.372, 18.396], [2.539, 4.465, 24.496], [0.788, 3.169, 24.123], [5.055, 3.928, 15.229], [1.99, 6.195, 15.848], [8.433, 3.811, 11.843], [6.614, 4.197, 12.37], [3.427, 8.403, 19.618], [5.66, 5.569, 15.848], [7.123, 10.572, 14.453], [1.896, 4.164, 14.304], [9.084, 7.596, 13.844], [7.728, 11.218, 18.867], [7.506, 2.885, 20.225], [8.31, 3.063, 17.587], [2.837, 9.091, 15.842], [2.068, 9.78, 14.172], [4.416, 9.823, 19.033], [0.173, 6.974, 15.148], [0.266, 4.612, 17.944], [2.724, 3.561, 16.588], [5.024, 3.028, 20.21], [1.099, 8.962, 16.528], [7.857, 5.739, 18.381], [1.138, 6.637, 19.004]]}, "run_times": ["melt and quench of 2 cells with the learned potential PET-MAD, 64 runs (166 atoms): 2,461 to 4,590 s each on 4 vCPUs (AMD EPYC, Intel Xeon).", "r²SCAN relaxation, 128 runs (166 atoms): 135 to 1,340 s each on 16 vCPUs (AMD EPYC, Intel Xeon).", "HSE06 single point, 3 runs (166 atoms): 553 to 999 s each on 16 vCPUs (AMD EPYC, Intel Xeon)."]}